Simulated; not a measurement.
{"pair": "P–Mo", "atomic_numbers": [15, 42], "series": ["Short-range repulsion between P and another atom", "Short-range repulsion between Mo and another atom"], "about": "The energy of two neutral atoms as they're pushed together, over that of the separate atoms in the same method. It sets how an ion scatters and slows in plasma etching, sputtering and implantation. Each value is that of the lowest electronic state found with the nuclei at rest. A real collision can be too fast to stay in that state, and can eject electrons, and in a solid the neighbours change the last few eV.", "method": "All-electron calculations in PySCF, spin-unrestricted, with scalar relativity (spin-free X2C), Gaussian nuclei, density fitting and no spin–orbit coupling. The basis is Dyall's uncontracted all-electron triple-zeta one, to which we added even-tempered diffuse functions, and d and f functions in its gaps. It has no counterpoise correction. Of the functionals, r²SCAN is the main one, and only ωB97M-V has a term for dispersion.", "search": "At each distance r²SCAN searched the spins and the numbers of filled σ, π, δ and φ orbitals, in the like double-zeta basis, with real orbitals and the symmetry C2v. It moved one electron at a time, tried the neighbouring distances' configurations and orbitals, and tried opposite spins on the two atoms. The other methods ranked up to twelve of its configurations within 2 eV of its lowest, in that basis. Its own lowest few and each of theirs were then run in the triple-zeta basis, where each method gives its lowest. They all start from r²SCAN's orbitals, so they can miss a state that it puts higher or lacks, as where Hartree–Fock would part the two spins further, or slide into another of the same symmetry. No solution's stability was tested, so one may be a saddle point, and too high. For each free atom, up to eight within 2 eV were run in every method. A d-block atom was also run from every high-spin filling of its s and d orbitals, and of their hybrids. Under about 100 eV, Hartree–Fock then made a like search of its own for the pair, and gives the lower of its two results. MP2 and CCSD(T) weren't run on that search's states.", "correlated_methods": "CCSD(T) is unrestricted MP2 in the triple-zeta basis, plus the difference between CCSD(T) and MP2 in the double-zeta one, without its highest empty orbitals. For the pair it's the lowest over the configurations that are lowest in r²SCAN, ωB97M-V or MP2. A run with an amplitude over 0.6 has broken down, and isn't counted, for the pair or for an atom. CCSD(T) also needs the same Hartree–Fock determinant in both bases. So under 100 eV it isn't given where a jump in the difference between their MP2 correlation energies suggests otherwise, as at about 0.2% of points. MP2 and CCSD(T) correlate the outer 19 of the 57 electrons, and are given only at distances where a gap still lies between those and the rest. In MP2 tests of four heavy pairs that freeze shallow shells, that raised the repulsion by up to 4% at 20 to 110 eV, and by up to 16% at a few eV.", "formulas": "ZBL, Kr–C and Molière aren't calculations of this pair. They're the general screened Coulomb formulas that simulators of sputtering and implantation use, with the last two on Firsov's screening length, as in SDTrimSP's manual (Mutzke et al., report IPP 2019-02).", "numerical_checks": "A sample of 89 pairs was searched again, about twice as widely. Atoms with open d shells are the hardest to search, and there is one such atom in 39 of those pairs, and two in 14. Of the sample's 1845 distances, the second search was over 0.05 eV lower at 5 (at worst by 0.08 eV, for Mg–La at 2.2 Å, or 4% of its energy of 2.11 eV), and the first at 4 (at worst by 0.12 eV, for Br–Zr at 2 Å, or 7.1% of its energy of -1.67 eV). At 24 test geometries of 12 pairs, a much finer grid, exact integrals on the same density, and dropping fewer nearly dependent functions each moved r²SCAN's repulsion by at most 0.004 eV, and at most 0.7%.", "lab_check": "This sort of pair hasn't been checked against measurements, which we have only for pairs of noble gases. Pairs of noble gases missed our check against 26 curves of 14 pairs, which were fitted to the scattering of fast beams between 1954 and 1974, and mostly come from one review (Leonas, Sov. Phys. Usp. 15, 266 (1973)). At the middles of those curves, from 0.4 to 78 eV, r²SCAN's closest approach is off by a mean 5.4% (the mark was 5%, the signed mean is +3.7% and the worst 13%), CCSD(T)'s by 5.4% and the ZBL formula's by 9.7%. In its changes between pairs, of a mean 0.61 Å, r²SCAN is off by 21% (the mark was a third), with the right sign in 219 of the 222 over 0.1 Å.", "doubts": ["Some of these results are doubtful; see the notes after them."], "free_atoms_in_r²SCAN": {"P": {"spin": 3, "highest_filled_level_eV": -6.68}, "Mo": {"spin": 6, "highest_filled_level_eV": -4.82}}, "energies_eV": [{"distance_Å": 0.2, "r²SCAN": 11393.9, "LDA": 11373.5, "PBE0": 11390.0, "ωB97M-V": 11394.3, "Hartree–Fock": 11406.6, "MP2": 11403.0, "CCSD(T)": 11403.8, "ZBL": 11281.8, "Kr–C": 11148.1, "Molière": 10828.7}, {"distance_Å": 0.25, "r²SCAN": 6975.2, "LDA": 6959.1, "PBE0": 6972.2, "ωB97M-V": 6975.6, "Hartree–Fock": 6984.3, "MP2": 6981.0, "CCSD(T)": 6981.7, "ZBL": 6961.1, "Kr–C": 6941.3, "Molière": 6889.7}, {"distance_Å": 0.3, "r²SCAN": 4566.7, "LDA": 4552.6, "PBE0": 4564.2, "ωB97M-V": 4567.0, "Hartree–Fock": 4574.9, "MP2": 4571.4, "CCSD(T)": 4572.1, "ZBL": 4545.8, "Kr–C": 4573.5, "Molière": 4681.5}, {"distance_Å": 0.35, "r²SCAN": 3170.3, "LDA": 3157.5, "PBE0": 3168.3, "ωB97M-V": 3170.6, "Hartree–Fock": 3179.3, "MP2": 3175.5, "CCSD(T)": 3176.2, "ZBL": 3096.2, "Kr–C": 3136.6, "Molière": 3330.0}, {"distance_Å": 0.4, "r²SCAN": 2278.7, "LDA": 2266.8, "PBE0": 2277.1, "ωB97M-V": 2278.8, "Hartree–Fock": 2289.8, "MP2": 2284.0, "CCSD(T)": 2285.0, "ZBL": 2179.4, "Kr–C": 2217.6, "Molière": 2447.1}, {"distance_Å": 0.45, "r²SCAN": 1632.0, "LDA": 1622.9, "PBE0": 1630.6, "ωB97M-V": 1631.8, "Hartree–Fock": 1639.3, "MP2": 1634.8, "CCSD(T)": 1635.5, "ZBL": 1575.3, "Kr–C": 1606.4, "Molière": 1841.5}, {"distance_Å": 0.5, "r²SCAN": 1187.3, "LDA": 1179.6, "PBE0": 1186.2, "ωB97M-V": 1187.0, "Hartree–Fock": 1193.4, "MP2": 1188.8, "CCSD(T)": 1189.5, "ZBL": 1163.7, "Kr–C": 1187.3, "Molière": 1410.3}, {"distance_Å": 0.6, "r²SCAN": 677.6, "LDA": 671.6, "PBE0": 677.0, "ωB97M-V": 677.4, "Hartree–Fock": 683.3, "MP2": 678.5, "CCSD(T)": 679.2, "ZBL": 668.5, "Kr–C": 680.9, "Molière": 858.7}, {"distance_Å": 0.7, "r²SCAN": 417.9, "LDA": 412.8, "PBE0": 417.5, "ωB97M-V": 417.6, "Hartree–Fock": 424.2, "MP2": 419.0, "CCSD(T)": 419.7, "ZBL": 404.6, "Kr–C": 410.9, "Molière": 540.8}, {"distance_Å": 0.8, "r²SCAN": 266.9, "LDA": 262.3, "PBE0": 266.5, "ωB97M-V": 266.4, "Hartree–Fock": 273.0, "MP2": 268.0, "CCSD(T)": 268.5, "ZBL": 254.5, "Kr–C": 257.8, "Molière": 348.6}, {"distance_Å": 0.9, "r²SCAN": 170.8, "LDA": 166.2, "PBE0": 170.3, "ωB97M-V": 170.1, "Hartree–Fock": 176.6, "MP2": 171.4, "CCSD(T)": 172.0, "ZBL": 164.9, "Kr–C": 166.6, "Molière": 228.4}, {"distance_Å": 1.0, "r²SCAN": 107.9, "LDA": 103.9, "PBE0": 107.5, "ωB97M-V": 107.3, "Hartree–Fock": 114.1, "MP2": 108.0, "CCSD(T)": 108.8, "ZBL": 109.5, "Kr–C": 110.1, "Molière": 151.6}, {"distance_Å": 1.1, "r²SCAN": 68.26, "LDA": 64.79, "PBE0": 68.05, "ωB97M-V": 67.73, "Hartree–Fock": 73.88, "MP2": 68.04, "CCSD(T)": 68.95, "ZBL": 74.18, "Kr–C": 74.12, "Molière": 101.7}, {"distance_Å": 1.2, "r²SCAN": 42.98, "LDA": 39.86, "PBE0": 42.81, "ωB97M-V": 42.34, "Hartree–Fock": 48.07, "MP2": 42.15, "CCSD(T)": 43.29, "ZBL": 51.17, "Kr–C": 50.58, "Molière": 68.76}, {"distance_Å": 1.3, "r²SCAN": 26.96, "LDA": 24.1, "PBE0": 26.62, "ωB97M-V": 26.22, "Hartree–Fock": 31.55, "MP2": 26.52, "CCSD(T)": 27.14, "ZBL": 35.88, "Kr–C": 34.89, "Molière": 46.82}, {"distance_Å": 1.4, "r²SCAN": 15.93, "LDA": 13.41, "PBE0": 15.67, "ωB97M-V": 15.31, "Hartree–Fock": 20.33, "MP2": 15.51, "CCSD(T)": 16.11, "ZBL": 25.52, "Kr–C": 24.28, "Molière": 32.07}, {"distance_Å": 1.5, "r²SCAN": 8.59, "LDA": 6.302, "PBE0": 8.427, "ωB97M-V": 8.134, "Hartree–Fock": 12.99, "MP2": 8.194, "CCSD(T)": 8.752, "ZBL": 18.4, "Kr–C": 17.02, "Molière": 22.08}, {"distance_Å": 1.6, "r²SCAN": 3.754, "LDA": 1.624, "PBE0": 3.677, "ωB97M-V": 3.45, "Hartree–Fock": 8.2, "MP2": 3.371, "CCSD(T)": 3.889, "ZBL": 13.44, "Kr–C": 12.0, "Molière": 15.27}, {"distance_Å": 1.8, "r²SCAN": -1.279, "LDA": -3.189, "PBE0": -1.233, "ωB97M-V": -1.34, "Hartree–Fock": 3.065, "MP2": -1.301, "CCSD(T)": -1.17, "ZBL": 7.409, "Kr–C": 6.046, "Molière": 7.389}, {"distance_Å": 2.0, "r²SCAN": -2.899, "LDA": -4.635, "PBE0": -2.773, "ωB97M-V": -2.759, "Hartree–Fock": 0.794, "MP2": -2.216, "CCSD(T)": -2.741, "ZBL": 4.247, "Kr–C": 3.091, "Molière": 3.619}], "closest_approach": {"about": "The turning point of a head-on collision with that energy in the centre-of-mass frame, by interpolating each method's energies.", "values": [{"energy_eV": 1, "distance_Å": {"r²SCAN": 1.684, "LDA": 1.618, "PBE0": 1.683, "ωB97M-V": 1.676, "Hartree–Fock": 1.969, "MP2": 1.67, "CCSD(T)": 1.688, "ZBL": 2.576, "Kr–C": 2.344, "Molière": 2.367}, "formulas'_errors_in_%_of_r²SCAN's_distance": {"ZBL": 53.0, "Kr–C": 39.2, "Molière": 40.6}, "of_the_methods_but_Hartree–Fock": {"spread_in_%_of_r²SCAN's_distance": 4.1, "against_ZBL": "all stop the atoms closer together"}}, {"energy_eV": 3, "distance_Å": {"r²SCAN": 1.62, "LDA": 1.565, "PBE0": 1.619, "ωB97M-V": 1.613, "Hartree–Fock": 1.804, "MP2": 1.61, "CCSD(T)": 1.624, "ZBL": 2.131, "Kr–C": 2.009, "Molière": 2.053}, "formulas'_errors_in_%_of_r²SCAN's_distance": {"ZBL": 31.5, "Kr–C": 24.0, "Molière": 26.7}, "of_the_methods_but_Hartree–Fock": {"spread_in_%_of_r²SCAN's_distance": 3.6, "against_ZBL": "all stop the atoms closer together"}}, {"energy_eV": 10, "distance_Å": {"r²SCAN": 1.477, "LDA": 1.443, "PBE0": 1.474, "ωB97M-V": 1.47, "Hartree–Fock": 1.558, "MP2": 1.471, "CCSD(T)": 1.48, "ZBL": 1.697, "Kr–C": 1.653, "Molière": 1.716}, "formulas'_errors_in_%_of_r²SCAN's_distance": {"ZBL": 14.9, "Kr–C": 11.9, "Molière": 16.2}, "of_the_methods_but_Hartree–Fock": {"spread_in_%_of_r²SCAN's_distance": 2.5, "against_ZBL": "all stop the atoms closer together"}}, {"energy_eV": 30, "distance_Å": {"r²SCAN": 1.278, "LDA": 1.258, "PBE0": 1.276, "ωB97M-V": 1.273, "Hartree–Fock": 1.312, "MP2": 1.274, "CCSD(T)": 1.279, "ZBL": 1.352, "Kr–C": 1.341, "Molière": 1.418}, "formulas'_errors_in_%_of_r²SCAN's_distance": {"ZBL": 5.8, "Kr–C": 5.0, "Molière": 11.0}, "of_the_methods_but_Hartree–Fock": {"spread_in_%_of_r²SCAN's_distance": 1.7, "against_ZBL": "all stop the atoms closer together"}}, {"energy_eV": 100, "distance_Å": {"r²SCAN": 1.017, "LDA": 1.008, "PBE0": 1.016, "ωB97M-V": 1.015, "Hartree–Fock": 1.03, "MP2": 1.017, "CCSD(T)": 1.019, "ZBL": 1.023, "Kr–C": 1.024, "Molière": 1.104}, "formulas'_errors_in_%_of_r²SCAN's_distance": {"ZBL": 0.6, "Kr–C": 0.7, "Molière": 8.6}, "of_the_methods_but_Hartree–Fock": {"spread_in_%_of_r²SCAN's_distance": 1.0, "against_ZBL": "all stop the atoms closer together"}}, {"energy_eV": 300, "distance_Å": {"r²SCAN": 0.774, "LDA": 0.77, "PBE0": 0.773, "ωB97M-V": 0.773, "Hartree–Fock": 0.778, "MP2": 0.775, "CCSD(T)": 0.775, "ZBL": 0.764, "Kr–C": 0.767, "Molière": 0.835}, "formulas'_errors_in_%_of_r²SCAN's_distance": {"ZBL": -1.3, "Kr–C": -0.9, "Molière": 7.9}, "of_the_methods_but_Hartree–Fock": {"spread_in_%_of_r²SCAN's_distance": 0.6, "against_ZBL": "all stop the atoms farther apart"}}, {"energy_eV": 1000, "distance_Å": {"r²SCAN": 0.529, "LDA": 0.528, "PBE0": 0.529, "ωB97M-V": 0.529, "Hartree–Fock": 0.53, "MP2": 0.529, "CCSD(T)": 0.529, "ZBL": 0.526, "Kr–C": 0.53, "Molière": 0.568}, "formulas'_errors_in_%_of_r²SCAN's_distance": {"ZBL": -0.5, "Kr–C": 0.2, "Molière": 7.5}, "of_the_methods_but_Hartree–Fock": {"spread_in_%_of_r²SCAN's_distance": 0.3, "against_ZBL": "all stop the atoms farther apart"}}, {"energy_eV": 3000, "distance_Å": {"r²SCAN": 0.3581, "LDA": 0.3575, "PBE0": 0.358, "ωB97M-V": 0.3581, "Hartree–Fock": 0.3586, "MP2": 0.3584, "CCSD(T)": 0.3584, "ZBL": 0.3543, "Kr–C": 0.3562, "Molière": 0.3664}, "formulas'_errors_in_%_of_r²SCAN's_distance": {"ZBL": -1.1, "Kr–C": -0.5, "Molière": 2.3}, "of_the_methods_but_Hartree–Fock": {"spread_in_%_of_r²SCAN's_distance": 0.3, "against_ZBL": "all stop the atoms farther apart"}}]}, "momentum_transfer_cross_section": {"about": "The classical scattering integral of 1 − cos θ over the impact area, at that energy in the centre-of-mass frame, by our own quadrature. A calculated curve counts only where it's positive, so the pair's attraction is left out. The nuclear stopping is the energy that the moving atom loses to one at rest, integrated over the impact area, and so is that area times half its loss in a head-on collision. It's for the elements' mean masses, and leaves out electronic stopping.", "values": [{"energy_eV": 100, "area_Å²": {"r²SCAN": 3.8, "LDA": 3.73, "PBE0": 3.8, "ωB97M-V": 3.79, "MP2": 3.79, "CCSD(T)": 3.82, "ZBL": 3.91, "Kr–C": 3.91, "Molière": 4.48}, "formulas'_errors_in_%_of_r²SCAN's_area": {"ZBL": 2.7, "Kr–C": 2.8, "Molière": 17.9}, "nuclear_stopping": {"P on Mo": {"energy_in_the_laboratory_eV": 132, "eV_Å²": {"r²SCAN": 186.0, "ZBL": 191.0}}, "Mo on P": {"energy_in_the_laboratory_eV": 410, "eV_Å²": {"r²SCAN": 575.0, "ZBL": 591.0}}}}, {"energy_eV": 300, "area_Å²": {"r²SCAN": 2.32, "LDA": 2.29, "PBE0": 2.31, "ωB97M-V": 2.31, "MP2": 2.32, "CCSD(T)": 2.32, "ZBL": 2.25, "Kr–C": 2.27, "Molière": 2.68}, "formulas'_errors_in_%_of_r²SCAN's_area": {"ZBL": -2.9, "Kr–C": -2.1, "Molière": 15.6}, "nuclear_stopping": {"P on Mo": {"energy_in_the_laboratory_eV": 397, "eV_Å²": {"r²SCAN": 339.0, "ZBL": 329.0}}, "Mo on P": {"energy_in_the_laboratory_eV": 1229, "eV_Å²": {"r²SCAN": 1050.0, "ZBL": 1020.0}}}}, {"energy_eV": 1000, "area_Å²": {"r²SCAN": 1.14, "LDA": 1.13, "PBE0": 1.14, "ωB97M-V": 1.14, "MP2": 1.14, "CCSD(T)": 1.14, "ZBL": 1.12, "Kr–C": 1.13, "Molière": 1.33}, "formulas'_errors_in_%_of_r²SCAN's_area": {"ZBL": -2.0, "Kr–C": -0.8, "Molière": 16.6}, "nuclear_stopping": {"P on Mo": {"energy_in_the_laboratory_eV": 1323, "eV_Å²": {"r²SCAN": 557.0, "ZBL": 546.0}}, "Mo on P": {"energy_in_the_laboratory_eV": 4098, "eV_Å²": {"r²SCAN": 1720.0, "ZBL": 1690.0}}}}, {"energy_eV": 3000, "area_Å²": {"r²SCAN": 0.548, "LDA": 0.546, "PBE0": 0.548, "ωB97M-V": 0.548, "MP2": 0.549, "CCSD(T)": 0.549, "ZBL": 0.533, "Kr–C": 0.541, "Molière": 0.599}, "formulas'_errors_in_%_of_r²SCAN's_area": {"ZBL": -2.7, "Kr–C": -1.3, "Molière": 9.4}, "nuclear_stopping": {"P on Mo": {"energy_in_the_laboratory_eV": 3968, "eV_Å²": {"r²SCAN": 802.0, "ZBL": 781.0}}, "Mo on P": {"energy_in_the_laboratory_eV": 12293, "eV_Å²": {"r²SCAN": 2480.0, "ZBL": 2420.0}}}}]}, "electronic_states": {"about": "In r²SCAN. The screening is the energy as a share of the bare nuclei's repulsion. The spin is the excess of electrons with one spin over those with the other, or 2S. Where S² is well over S(S + 1), the determinant mixes several spin states, and its spin needn't be the true ground state's. Other methods' spins are given where their lowest configuration's differs. A dipole is positive if the second atom's end is. The next configuration's energy is over the lowest's, and is given only where one that was run lies within 1 eV. It has to differ in its numbers of σ, π, δ or φ electrons, or of doubly filled orbitals.", "values": [{"distance_Å": 0.2, "screening": 0.251, "electrons": "23 σ, 26 π, 8 δ", "spin": 3, "S²": 3.75, "highest_filled_level_eV": -4.37, "dipole_D": 1.48, "spin_in_other_methods": {"LDA": 1, "ωB97M-V": 1, "CCSD(T)": 1}, "next_configuration_eV": 0.26, "starts_tried": 11}, {"distance_Å": 0.25, "screening": 0.192, "electrons": "23 σ, 26 π, 8 δ", "spin": 3, "S²": 3.75, "highest_filled_level_eV": -4.43, "dipole_D": 0.49, "spin_in_other_methods": {"LDA": 1}, "next_configuration_eV": 0.44, "starts_tried": 11}, {"distance_Å": 0.3, "screening": 0.151, "electrons": "23 σ, 26 π, 8 δ", "spin": 3, "S²": 3.75, "highest_filled_level_eV": -4.42, "dipole_D": -0.4, "next_configuration_eV": 0.52, "starts_tried": 13}, {"distance_Å": 0.35, "screening": 0.122, "electrons": "23 σ, 26 π, 8 δ", "spin": 3, "S²": 3.75, "highest_filled_level_eV": -4.36, "dipole_D": -1.11, "next_configuration_eV": 0.49, "starts_tried": 13}, {"distance_Å": 0.4, "screening": 0.1, "electrons": "25 σ, 24 π, 8 δ", "spin": 1, "S²": 0.75, "highest_filled_level_eV": -3.58, "dipole_D": -0.38, "next_configuration_eV": 0.81, "starts_tried": 9}, {"distance_Å": 0.45, "screening": 0.081, "electrons": "25 σ, 24 π, 8 δ", "spin": 1, "S²": 0.75, "highest_filled_level_eV": -3.45, "dipole_D": -0.24, "starts_tried": 7}, {"distance_Å": 0.5, "screening": 0.0654, "electrons": "25 σ, 24 π, 8 δ", "spin": 1, "S²": 0.75, "highest_filled_level_eV": -3.63, "dipole_D": 0.09, "starts_tried": 6}, {"distance_Å": 0.6, "screening": 0.0448, "electrons": "25 σ, 24 π, 8 δ", "spin": 1, "S²": 0.76, "highest_filled_level_eV": -3.72, "dipole_D": 0.09, "next_configuration_eV": 0.67, "starts_tried": 6}, {"distance_Å": 0.7, "screening": 0.0322, "electrons": "24 σ, 25 π, 8 δ", "spin": 1, "S²": 0.75, "highest_filled_level_eV": -3.28, "dipole_D": 2.72, "next_configuration_eV": 0.43, "starts_tried": 6}, {"distance_Å": 0.8, "screening": 0.0235, "electrons": "24 σ, 25 π, 8 δ", "spin": 1, "S²": 0.76, "highest_filled_level_eV": -3.31, "dipole_D": 2.21, "next_configuration_eV": 0.57, "starts_tried": 6}, {"distance_Å": 0.9, "screening": 0.0169, "electrons": "25 σ, 24 π, 8 δ", "spin": 1, "S²": 0.76, "highest_filled_level_eV": -3.5, "dipole_D": 0.07, "next_configuration_eV": 0.15, "starts_tried": 18}, {"distance_Å": 1.0, "screening": 0.0119, "electrons": "25 σ, 24 π, 8 δ", "spin": 1, "S²": 0.76, "highest_filled_level_eV": -3.75, "dipole_D": 1.29, "next_configuration_eV": 0.96, "starts_tried": 15}, {"distance_Å": 1.1, "screening": 0.00828, "electrons": "26 σ, 24 π, 7 δ", "spin": 1, "S²": 0.77, "highest_filled_level_eV": -3.49, "dipole_D": 1.59, "spin_in_other_methods": {"Hartree–Fock": 3}, "next_configuration_eV": 0.22, "starts_tried": 21}, {"distance_Å": 1.2, "screening": 0.00569, "electrons": "26 σ, 24 π, 7 δ", "spin": 1, "S²": 0.77, "highest_filled_level_eV": -3.23, "dipole_D": 1.1, "spin_in_other_methods": {"Hartree–Fock": 5}, "next_configuration_eV": 0.61, "starts_tried": 31}, {"distance_Å": 1.3, "screening": 0.00386, "electrons": "27 σ, 24 π, 6 δ", "spin": 3, "S²": 3.76, "highest_filled_level_eV": -3.7, "dipole_D": -1.07, "spin_in_other_methods": {"MP2": 1}, "next_configuration_eV": 0.27, "starts_tried": 40}, {"distance_Å": 1.4, "screening": 0.00246, "electrons": "27 σ, 24 π, 6 δ", "spin": 3, "S²": 3.77, "highest_filled_level_eV": -4.0, "dipole_D": -0.09, "starts_tried": 25}, {"distance_Å": 1.5, "screening": 0.00142, "electrons": "27 σ, 24 π, 6 δ", "spin": 3, "S²": 3.77, "highest_filled_level_eV": -4.31, "dipole_D": 0.72, "starts_tried": 25}, {"distance_Å": 1.6, "screening": 0.000662, "electrons": "27 σ, 24 π, 6 δ", "spin": 3, "S²": 3.78, "highest_filled_level_eV": -4.55, "dipole_D": 1.38, "starts_tried": 28}, {"distance_Å": 1.8, "screening": -0.000254, "electrons": "27 σ, 24 π, 6 δ", "spin": 3, "S²": 3.82, "highest_filled_level_eV": -4.89, "dipole_D": 2.42, "starts_tried": 27}, {"distance_Å": 2.0, "screening": -0.000639, "electrons": "27 σ, 24 π, 6 δ", "spin": 3, "S²": 3.99, "highest_filled_level_eV": -5.15, "dipole_D": 3.16, "starts_tried": 25}]}, "convergence_with_the_basis": [{"distance_Å": 0.35, "r²SCAN_eV": {"double_zeta": 3194.2, "triple_zeta": 3170.3, "quadruple_zeta": 3167.5}, "triple_over_quadruple_in_%": 0.1}, {"distance_Å": 0.8, "r²SCAN_eV": {"double_zeta": 269.1, "triple_zeta": 266.9, "quadruple_zeta": 266.4}, "triple_over_quadruple_in_%": 0.2}, {"distance_Å": 1.3, "r²SCAN_eV": {"double_zeta": 27.39, "triple_zeta": 26.96, "quadruple_zeta": 26.87}, "triple_over_quadruple_in_%": 0.3}, {"distance_Å": 1.6, "r²SCAN_eV": {"double_zeta": 3.954, "triple_zeta": 3.754, "quadruple_zeta": 3.726}, "triple_over_quadruple_in_%": 0.8}], "against_VASP": {"about": "How close VASP's PAW files can come. These are other runs than those above: r²SCAN without spin and with Fermi smearing of 0.3 eV, for the pair and its atoms, so that both codes treat spin and occupations alike. The values are free energies. VASP had its PBE-made files, a cubic box of 11 Å and the stated cutoff. Its error is against PySCF with all electrons, and includes those of its frozen cores, its overlapping spheres, its cutoff and its box, and that of PySCF's basis. The box's reached 3.5% in tests with Cs, at 3 eV. VASP's error is given as a percentage only where the all-electron repulsion is over 3 eV. A null is a run that didn't converge or finish, as VASP's may not where its spheres overlap far.", "values": [{"distance_Å": 0.8, "all_electrons_eV": 261.6, "VASP_eV": {"P and Mo at 400 eV": 100.7, "P and Mo_pv at 400 eV": 155.8, "P_h and Mo_sv_GW at 900 eV": 222.4}, "error_in_%": {"P and Mo at 400 eV": -61.5, "P and Mo_pv at 400 eV": -40.4, "P_h and Mo_sv_GW at 900 eV": -15.0}}, {"distance_Å": 0.9, "all_electrons_eV": 165.4, "VASP_eV": {"P and Mo at 400 eV": 70.84, "P and Mo_pv at 400 eV": 103.6, "P_h and Mo_sv_GW at 900 eV": 147.9}, "error_in_%": {"P and Mo at 400 eV": -57.2, "P and Mo_pv at 400 eV": -37.4, "P_h and Mo_sv_GW at 900 eV": -10.6}}, {"distance_Å": 1.0, "all_electrons_eV": 102.8, "VASP_eV": {"P and Mo at 400 eV": 49.94, "P and Mo_pv at 400 eV": 68.9, "P_h and Mo_sv_GW at 900 eV": 95.58}, "error_in_%": {"P and Mo at 400 eV": -51.4, "P and Mo_pv at 400 eV": -33.0, "P_h and Mo_sv_GW at 900 eV": -7.0}}, {"distance_Å": 1.1, "all_electrons_eV": 63.01, "VASP_eV": {"P and Mo at 400 eV": 35.08, "P and Mo_pv at 400 eV": 45.6, "P_h and Mo_sv_GW at 900 eV": 60.09}, "error_in_%": {"P and Mo at 400 eV": -44.3, "P and Mo_pv at 400 eV": -27.6, "P_h and Mo_sv_GW at 900 eV": -4.6}}, {"distance_Å": 1.2, "all_electrons_eV": 37.87, "VASP_eV": {"P and Mo at 400 eV": 24.37, "P and Mo_pv at 400 eV": 29.71, "P_h and Mo_sv_GW at 900 eV": 36.76}, "error_in_%": {"P and Mo at 400 eV": -35.6, "P and Mo_pv at 400 eV": -21.5, "P_h and Mo_sv_GW at 900 eV": -2.9}}, {"distance_Å": 1.3, "all_electrons_eV": 21.92, "VASP_eV": {"P and Mo at 400 eV": 16.29, "P and Mo_pv at 400 eV": 18.62, "P_h and Mo_sv_GW at 900 eV": 21.51}, "error_in_%": {"P and Mo at 400 eV": -25.7, "P and Mo_pv at 400 eV": -15.0, "P_h and Mo_sv_GW at 900 eV": -1.9}}, {"distance_Å": 1.4, "all_electrons_eV": 11.34, "VASP_eV": {"P and Mo at 400 eV": 9.632, "P and Mo_pv at 400 eV": 10.42, "P_h and Mo_sv_GW at 900 eV": 11.2}, "error_in_%": {"P and Mo at 400 eV": -15.1, "P and Mo_pv at 400 eV": -8.1, "P_h and Mo_sv_GW at 900 eV": -1.3}}, {"distance_Å": 1.5, "all_electrons_eV": 4.223, "VASP_eV": {"P and Mo at 400 eV": 4.047, "P and Mo_pv at 400 eV": 4.129, "P_h and Mo_sv_GW at 900 eV": 4.162}, "error_in_%": {"P and Mo at 400 eV": -4.2, "P and Mo_pv at 400 eV": -2.2, "P_h and Mo_sv_GW at 900 eV": -1.4}}, {"distance_Å": 1.6, "all_electrons_eV": -0.471, "VASP_eV": {"P and Mo at 400 eV": -0.251, "P and Mo_pv at 400 eV": -0.425, "P_h and Mo_sv_GW at 900 eV": -0.5}}, {"distance_Å": 1.8, "all_electrons_eV": -5.281, "VASP_eV": {"P and Mo at 400 eV": -5.124, "P and Mo_pv at 400 eV": -5.291, "P_h and Mo_sv_GW at 900 eV": -5.288}}, {"distance_Å": 2.0, "all_electrons_eV": -6.68, "VASP_eV": {"P and Mo at 400 eV": -6.623, "P and Mo_pv at 400 eV": -6.701, "P_h and Mo_sv_GW at 900 eV": -6.683}}, {"distance_Å": 2.2, "all_electrons_eV": -6.486, "VASP_eV": {"P and Mo at 400 eV": -6.455, "P and Mo_pv at 400 eV": -6.497, "P_h and Mo_sv_GW at 900 eV": -6.488}}]}, "notes_on_the_results": {"doubts": ["At 1.1 Å a coupled-cluster amplitude is over 0.25, so one determinant describes the pair poorly, and MP2 and CCSD(T) are less sure there."]}, "run_times": ["a free atom's levels in PySCF, in r²SCAN and then Hartree–Fock, to choose its frozen core, 2 runs (1 atoms): 3 to 10 s each on 16 vCPUs (AMD EPYC).", "all-electron runs of a free atom in PySCF: a search of its configurations in r²SCAN, and then LDA, PBE0, ωB97M-V, Hartree–Fock, MP2 and CCSD(T), 2 runs (1 atoms): 6 to 209 s each on 16 vCPUs (AMD EPYC).", "all-electron runs of the pair at each distance in PySCF: a search of its configurations in r²SCAN, and then LDA, PBE0, ωB97M-V, Hartree–Fock, MP2 and CCSD(T) (2 atoms): 2,412 s on 32 vCPUs (AMD EPYC).", "a search of the pair's configurations, in all-electron Hartree–Fock in PySCF (2 atoms): 745 s on 16 vCPUs (AMD EPYC).", "all-electron runs of a free atom in PySCF, from each high-spin filling of its s and d orbitals: r²SCAN, LDA, PBE0, ωB97M-V, Hartree–Fock, MP2 and CCSD(T) (1 atoms): 227 s on 16 vCPUs (AMD EPYC).", "a wider search of the pair's configurations, in all-electron r²SCAN in PySCF (2 atoms): 709 s on 32 vCPUs (AMD EPYC).", "all-electron r²SCAN single points without spin in PySCF, of the pair and its atoms (2 atoms): 77 s on 16 vCPUs (AMD EPYC)."]}